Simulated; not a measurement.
{"formula": "RbHoS2", "space_group": "R-3m", "property": "Seebeck coefficient against doping and temperature", "of": {"carriers": "holes"}, "method": {"name": "Boltzmann equation at a constant relaxation time, on HSE06's bands without spin–orbit coupling, as our own script fitted them to its levels and r²SCAN's", "program": "Our DFT code and BoltzTraP2 26.3.1", "known_error": "In our only tests with gaps over 1 eV in r²SCAN, on three oxides and TiCoSb, whose gaps reach 2.2 eV, it fell short of all 14 measured coefficients, typically by a third. Those tests were with spin–orbit coupling."}, "notes": ["BoltzTraP2 interpolated the bands from 279 k-points that symmetry leaves distinct, and misses further points near the edges by about 1 meV.", "Each mass is that of one parabolic band with as many holes and the same conductivity or Seebeck coefficient.", "While one sign of carrier conducts, the coefficient depends on how the relaxation time changes with energy, and not on its length. The second set of values has scattering in proportion to the density of states, which in doped crystals missed measurements by more, nearly always falling short, and sometimes had the wrong sign.", "Doping only moves the Fermi level in the static crystal's bands, which is crude at 10²¹ per cm³. Phonon drag and polarons are left out, and whether the crystal can be so doped or so heated isn't calculated.", "The remaining notes are on the crystal's structure and ground state.", "Ho is calculated as trivalent, with its 4f electrons held in the core, so their moment and levels are left out. Its PAW file is pslibrary's, regenerated with an added f projector that was set by agreement with VASP.", "The gap in r²SCAN+rVV10 is usually too narrow, but the 4f levels that are left out, above all Pr's and Tb's, can really lie inside a wide gap, and make the real one narrower still."], "caution": "Some of these results are doubtful; see the notes after them.", "values": {"net_doping_per_cm3": [1e+18, 1e+19, 1e+20, 1e+21], "seebeck_coefficient_microvolt_per_K": {"300 K": [564, 367, 182, 41], "600 K": [653, 455, 261, 95], "900 K": [713, 515, 319, 148]}, "seebeck_coefficient_with_scattering_by_density_of_states_microvolt_per_K": {"300 K": [500, 305, 129, 17], "600 K": [596, 398, 207, 39], "900 K": [648, 450, 254, 74]}, "seebeck_coefficient_by_axis_microvolt_per_K": {"a": {"300 K": [566, 369, 184, 40], "600 K": [654, 456, 261, 90], "900 K": [710, 512, 316, 142]}, "c": {"300 K": [525, 328, 137, 80], "600 K": [639, 442, 256, 204], "900 K": [765, 567, 378, 235]}}, "conductivity_over_relaxation_time_1e18_per_ohm_m_s": {"300 K": [0.035, 0.35, 3.4, 26], "600 K": [0.03, 0.3, 2.9, 23], "900 K": [0.025, 0.25, 2.4, 20]}, "conductivity_over_relaxation_time_by_axis_1e18_per_ohm_m_s": {"a": {"300 K": [0.049, 0.49, 4.8, 38], "600 K": [0.043, 0.43, 4.2, 33], "900 K": [0.035, 0.35, 3.4, 28]}, "c": {"300 K": [0.0067, 0.066, 0.56, 1.7], "600 K": [0.0043, 0.042, 0.39, 3.0], "900 K": [0.0039, 0.039, 0.38, 3.9]}}, "fermi_level_below_the_valence_band_top_eV": {"300 K": [-0.1, -0.04, 0.03, 0.18], "600 K": [-0.27, -0.15, -0.02, 0.16], "900 K": [-0.46, -0.28, -0.1, 0.13]}, "conductivity_mass_in_electron_masses": {"300 K": [0.81, 0.81, 0.84, 1.1], "600 K": [0.94, 0.94, 0.97, 1.2], "900 K": [1.1, 1.1, 1.2, 1.4]}, "seebeck_mass_in_electron_masses": {"300 K": [1.7, 1.7, 1.8, 1.4], "600 K": [1.7, 1.7, 1.7, 1.7], "900 K": [1.8, 1.8, 1.8, 2.0]}, "highest_power_factor_over_relaxation_time_1e10_W_per_m_K2_s": {"300 K": 12, "600 K": 25, "900 K": 44}, "doping_at_that_power_factor_per_cm3": {"300 K": 2e+20, "600 K": 4e+20, "900 K": 1e+21}, "seebeck_coefficient_at_that_power_factor_microvolt_per_K": {"300 K": 142, "600 K": 161, "900 K": 148}, "gap_of_these_bands_eV": 3.21}, "structure": {"cell": {"a": 4.016, "c": 22.819}, "sites": [["Rb", "3a", 0, 0, 0], ["Ho", "3b", 0, 0, 0.5], ["S", "6c", 0, 0, 0.231]], "relaxed_in": "r²SCAN+rVV10", "starting_structure": "a measured one from the Crystallography Open Database"}, "ground_state": {"method": "r²SCAN+rVV10", "program": "our DFT code", "energy_above_hull_meV_per_atom": 0, "magnetic_order_without_4f_moments": "none"}, "notes_on_the_results": {"notes": ["The bands are r²SCAN's, corrected by a fit to HSE06's own levels at 58 k-points. Near the edges the fit misses a point that is left out of it by about 1 meV, on average.", "The bands have a gap of 3.21 eV, against a gap of 2.65 eV in r²SCAN. The 4f electrons of Ho are held in the core. That leaves out their moments, which would scatter the carriers, and their levels, which may lie in the gap and trap them.", "Within 0.3 eV of their top, the valence bands have maxima at Γ (one valley, shared by 2 bands) and at Γ (one valley, 0.29 eV lower).", "These bands leave out spin–orbit coupling, which our DFT code can't give with the PAW files that we made to hold 4f in the core. It would change the coefficient wherever it splits or moves a band's edge, and may well split the holes', which several bands share. In VASP's r²SCAN, the bands have a gap of 2.61 eV with it, and a gap of 2.68 eV without.", "The values without an axis are for grains of all orientations side by side. It can conduct under 5% as well along c as it does at best, so the coefficient there is of little use.", "The highest power factor is sought among the dopings of 10¹⁷ to 10²¹ per cm³ that give the coefficient the carriers' own sign, and leave the Fermi level within 0.5 eV of the gap. At 900 K it is still rising at one of those limits."]}, "run_times": {"this_property": ["Our DFT code, r²SCAN single point, 2 runs (4 atoms): 6 s (100 k-points) and 9 s (400 k-points) on 4 vCPUs (Intel Xeon).", "Our DFT code, r²SCAN single point with band energies, 7 runs (4 atoms, 100 k-points): from 6 s (bands at 8 k-points) to 15 s (bands at 141 k-points) on 4 vCPUs (Intel Xeon), summing to 63 s.", "Gaussian-process model of a hybrid's correction to the bands, 3 runs: 1 to 2 s each on 4 vCPUs (AMD EPYC), summing to 4 s.", "Our DFT code, HSE06 single point with band energies, 2 runs (4 atoms, 50 k-points, light settings): 45 s (bands at 20 k-points) and 67 s (bands at 28 k-points) on 16 vCPUs (Intel Xeon).", "BoltzTraP2, band interpolation and Boltzmann transport (4 atoms, 4 bands, 279 irreducible k-points): 6 s on 4 vCPUs (AMD EPYC).", "BoltzTraP2, band interpolation and search for valleys (4 atoms, 4 bands, 279 irreducible k-points): 4 s on 4 vCPUs (AMD EPYC).", "Together these used 36 vCPU-minutes."]}}